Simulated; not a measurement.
{"formula": "K4SnBr6", "space_group": "R-3c", "property": "relaxed structure and formation energy", "method": {"name": "r²SCAN+rVV10", "program": "dft"}, "notes": ["A learned potential took the relaxation's first steps, and DFT finished it. No distortion of lower symmetry was looked for, except any that an order of spins or orbitals brings, so the crystal may be unstable against one.", "The values with spin–orbit coupling rest on a further run, with no atom moved. All the others leave it out.", "The hull is built from a list of measured and predicted phases of these elements, in the same method. Most of those were relaxed by a learned potential and then loosely by DFT, which in a few left the potential's cell as it was.", "A label such as K1 counts that element's sites, in the structure's order.", "The formation energy is relative to bcc K, grey Sn and solid Br₂.", "Our list of phases has no other structure of this formula, so none was compared.", "The gap of a halide in r²SCAN+rVV10 is typically 25 to 35% too narrow, by our tests.", "With spin–orbit coupling a gap in r²SCAN+rVV10 is usually too narrow, so it needn't be nearer the real one than the gap without."], "values": {"formation_energy_eV_per_atom": -1.661, "energy_above_hull_meV_per_atom": 15, "cohesive_energy_eV_per_atom": 3.12, "band_gap_eV": 3.57, "gap_is_direct": false, "least_direct_gap_eV": 3.63, "density_g_per_cm3": 3.36, "volume_Å3_per_atom": 33.93, "magnetic_order": "none", "formation_energy_with_spin_orbit_eV_per_atom": -1.655, "band_gap_with_spin_orbit_eV": 3.41, "least_direct_gap_with_spin_orbit_eV": 3.42, "dimensions_of_bonding": 3, "is_polar": false, "nearest_neighbours_Å": {"Sn–Br": 2.95, "K–Br": 3.25}, "neighbours": {"K1": "6 Br at 3.25 Å [distorted KBr₆ trigonal prism]", "K2": "8 Br at 3.41 to 3.55 Å", "Sn": "6 Br at 2.95 Å [SnBr₆ octahedron]", "Br": "1 Sn at 2.95 Å and 5 K at 3.25 to 3.55 Å"}, "shortest_distances_of_other_pairs_Å": {"K–Sn": 3.92}, "lowest_mixture_of_other_formulas": [{"formula": "KBr", "space_group": "Fm-3m", "share_of_atoms": 0.636, "formation_energy_eV_per_atom": -1.979, "structure_is_from": "the Materials Project"}, {"formula": "KSn2Br5", "space_group": "I4/mcm", "share_of_atoms": 0.364, "formation_energy_eV_per_atom": -1.143, "structure_is_from": "the Materials Project"}], "energy_above_that_mixture_meV_per_atom": 15}, "structure": {"cell": {"a": 12.849, "c": 15.661}, "sites": [["K", "6a", 0, 0, 0.25], ["K", "18e", 0.3847, 0, 0.25], ["Sn", "6b", 0, 0, 0], ["Br", "36f", 0.0346, 0.2017, 0.3903]], "relaxed_in": "r²SCAN+rVV10", "before_relaxation": {"source": "a calculated one from the Alexandria database", "space_group": "R-3c", "cell": {"a": 13.171, "c": 16.059}, "sites": [["K", "6a", 0, 0, 0.25], ["K", "18e", 0.3809, 0, 0.25], ["Sn", "6b", 0, 0, 0], ["Br", "36f", 0.0349, 0.1993, 0.3916]]}}, "notes_on_the_results": {"notes": ["The relaxed crystal is itself among the listed phases, one from Alexandria.", "No moments survive from a start with parallel spins.", "The band gap is indirect, from a point near k = (0, 0.04, 1.4) to Γ. The least direct gap lies at a point near k = (0.04, 0, 1.25). Here k is in the reciprocal axes of the conventional cell."], "on_the_method": {"known_error": "On compounds with a large volume per atom in our tests, it missed measured formation enthalpies by 0.06 eV per atom and volumes by 1.7% on average. Its competing phases and elements may have used any of our builds. Put on one zero, their energies agreed within 0.13 meV per atom in nine of ten, but about one magnetic run in fifty ended in another state."}}, "run_times": {"relaxation_and_ground_state": ["The learned potential PET-MAD, first guess at the structure, which DFT may not use (22 atoms): 16 s on 4 vCPUs (Intel Xeon).", "r²SCAN+rVV10 single point, 2 runs (22 atoms): 6 s (54 k-points) and 14 s (3×3×3 k-mesh, spin-polarised) on 16 vCPUs.", "r²SCAN+rVV10 single point (22 atoms, 3×3×3 k-mesh): 11 s on 4 vCPUs (AMD EPYC).", "r²SCAN+rVV10 relaxation (22 atoms, 3×3×3 k-mesh, 5 steps): 7 s on 16 vCPUs (AMD EPYC).", "r²SCAN+rVV10 single point with band energies, 3 runs (22 atoms, 3×3×3 k-mesh): from 13 s (bands at 30 k-points) to 15 s (bands at 49 k-points) on 16 vCPUs, summing to 42 s.", "r²SCAN+rVV10+SOC single point with band energies, 2 runs (22 atoms, 3×3×3 k-mesh): 13 s (bands at 10 k-points) and 16 s (with a search for the band edges over many further k-points) on 16 vCPUs (AMD EPYC).", "Together these used 28 vCPU-minutes."]}}